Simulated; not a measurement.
{"formula": "RbSc2Cl6", "space_group": "C2/m", "property": "a calculation that gave no result", "of": {"calculation": "magnetocrystalline anisotropy", "settings": {"functional": "r2SCAN", "self-consistent": false}}, "method": {"name": "magnetocrystalline anisotropy, for the crystal as relaxed in r²SCAN+rVV10", "program": "dft"}, "notes": ["The remaining notes are on the crystal's structure and ground state.", "Without a U, the gap in r²SCAN+rVV10 of a compound with moments on an open d shell can be several times too narrow.", "r²SCAN+rVV10 can choose the wrong magnetic order, or give one to a crystal that really has none."], "structure": {"cell": {"a": 6.482, "b": 10.959, "c": 7.494, "beta": 92.15}, "sites": [["Rb", "2a", 0, 0, 0], ["Sc", "4h", 0, 0.3472, 0.5], ["Cl", "4i", 0.3736, 0, 0.7196], ["Cl", "8j", 0.1714, 0.178, 0.3136]], "relaxed_in": "r²SCAN+rVV10", "starting_structure": "a calculated one from the Alexandria database"}, "ground_state": {"method": "r²SCAN+rVV10", "program": "dft", "energy_above_hull_meV_per_atom": 21, "magnetic_order": "antiferromagnetic"}, "notes_on_the_results": {"notes": ["The anisotropy is not settled, since second variation couldn't be solved, and self-consistent runs alone aren't made for an order of so low a symmetry. The finest k-mesh has 45 points, with a smearing of 0.05 eV.", "The remaining notes are on the crystal's structure and ground state.", "The crystal's relaxation began in space group P-31m with 9 atoms in the primitive cell, and didn't keep that symmetry."]}, "run_times": {"this_calculation": ["r²SCAN single point with force-theorem magnetic anisotropy, stopped by an error (18 atoms, 45 k-points, spin-polarised): 59 s on 16 vCPUs (Intel Xeon).", "r²SCAN single point (18 atoms, 45 k-points, spin-polarised): 16 s on 16 vCPUs (Intel Xeon).", "pymatgen, Ewald sums of magnetic dipoles: 1 s on 4 vCPUs (AMD EPYC).", "Together these used 20 vCPU-minutes."]}}